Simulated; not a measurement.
{"formula": "CsSrPSe4", "space_group": "P2_1/m", "property": "orbital make-up of the electronic states", "method": {"name": "r²SCAN+rVV10, with Löwdin's projections of the states", "program": "our DFT code", "known_error": "In our tests on 61 crystals, our DFT code and VASP agreed within 0.05 eV on a centre and 1 point on a share nine times in ten, but another choice of orbitals often changes a share by 10 to 60% of itself, and typically moves a centre by 0.1 eV, or by 0.3 for an early metal's d and 0.7 for a metal's p."}, "notes": ["Our DFT code projects the states on free atoms' orbitals, made orthogonal by Löwdin's method, and our own script averages over energy, so counts and shares are approximate.", "A shell's centre is the mean energy of the middle 80% of its filled states, over all its element's atoms, and its marks are the means around their 10% and 90% points. Its count includes its share of the bonds, so a formally empty shell has one too.", "Energies are from the valence-band top, and states are counted down to −17 eV. A shell may have gaps between its marks, so its centre is a mean and needn't be a level. Weight in a distant band can pull a mark far out, and the centre too.", "The shares of the highest filled and the lowest empty state are means over any states that are degenerate with them. Those within 0.3 eV can differ, since a flatter band nearby can outweigh that state.", "The empty d shell of Sr is projected on for the shares, and not for the counts.", "The empty d shell of Cs isn't projected on, so the other atoms' shares take in part of that weight.", "The d shell of Sr is wide enough to take in part of the neighbours' states, so its weight in the filled states can be too high.", "These states are calculated without spin–orbit coupling, which would split Cs 5p and Se 4p.", "The remaining notes are on the crystal's structure and ground state.", "The gap in r²SCAN+rVV10 is typically 20 to 30% too narrow, by our tests."], "caution": "Some of these results are doubtful; see the notes after them.", "structure": {"cell": {"a": 6.743, "b": 7.106, "c": 9.806, "beta": 110.08}, "sites": [["Cs", "2e", 0.2097, 0.25, 0.422], ["Sr", "2e", 0.2729, 0.25, 0.9584], ["P", "2e", 0.6828, 0.25, 0.8105], ["Se", "2e", 0.8675, 0.25, 0.0455], ["Se", "2e", 0.8809, 0.25, 0.6741], ["Se", "4f", 0.4761, -0.0003, 0.7678]], "relaxed_in": "r²SCAN+rVV10", "starting_structure": "a calculated one from the Alexandria database"}, "values": {"filled_shells": {"Cs 5p": {"electrons_per_atom": 6.0, "centre_eV": -7.85, "lower_mark_eV": -8.1, "upper_mark_eV": -7.6}, "P 3p": {"electrons_per_atom": 3.0, "centre_eV": null, "lower_mark_eV": null, "upper_mark_eV": -4.2}, "Se 4p": {"electrons_per_atom": 4.8, "centre_eV": -1.78, "lower_mark_eV": -5.2, "upper_mark_eV": -0.4}}, "shares_within_0.3_eV_of_the_valence_band_top_percent": {"Se 4p": 95, "Sr 4d": 3, "the rest": 2}, "shares_within_0.3_eV_of_the_conduction_band_bottom_percent": {"Se 4p": 51, "Sr 4d": 6, "P 3p": 1, "the rest": 42}, "shares_of_the_highest_filled_state_percent": {"Se 4p": 97, "Sr 4d": 2, "the rest": 1}, "shares_of_the_lowest_empty_state_percent": {"Se 4p": 50, "Sr 4d": 7, "the rest": 42}}, "ground_state": {"method": "r²SCAN+rVV10", "program": "our DFT code", "energy_above_hull_meV_per_atom": 0, "magnetic_order": "none"}, "notes_on_the_results": {"notes": ["Part of P 3p lies far down, among the s bands, which pull its lower mark down to −12.5 eV, and can pull its centre too, which comes out at −6.46 eV, so neither is given as a value.", "The highest energy at which Cs 5p holds most of the states is −7.58 eV, and the next band begins 2.60 eV above that.", "The rest of the states lies in shells that aren't named, such as most elements' outer s, or in no orbital, as between the atoms. At the conduction-band bottom it is so large that the named shells are a poor description. Most metals' empty p shells aren't projected on, so their neighbours' counts and shares take in part of that weight."]}, "run_times": {"this_property": ["Our DFT code, r²SCAN+rVV10 single point with density of states, 2 runs (14 atoms, 48 k-points, 432-point k-mesh for the density of states): 64 to 85 s each on 16 vCPUs (Intel Xeon).", "Of these, the runs added for the analysis of the shells (methods run: r²SCAN+rVV10) used 23 vCPU-minutes.", "Of these, the runs added for the analysis of the band edges (methods run: r²SCAN+rVV10) used 17 vCPU-minutes.", "A calculation may also rest on runs that weren't added for it."]}}